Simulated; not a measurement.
{"title": "The residual resistivity of Ir (fcc) with Mg on sites of Ir, 2.9 for each 100 of all its sites", "composition, at.%": {"Ir": 97.1, "Mg": 2.9}, "the perfect crystal": "Ir (fcc), Fm-3m (225)", "series": ["The residual resistivity of Ir (fcc) with Mg on sites of Ir", "The residual resistivity of Ir (fcc) with defects, about 3 for each 100 of all the crystal's sites", "The residual resistivity of metals with Mg on sites of the host, about 3 for each 100 of all the crystal's sites"], "method": "The Kubo–Greenwood formula, summed by our own script on the levels and velocities of plane-wave PAW DFT in VASP 6.6.1, in r²SCAN, PBEsol and LDA, all on structures that PBEsol relaxed at 400 eV on 2×2×2 k-points. Each method has one self-consistent run on each cell, on 8 other inequivalent k-points, at 400 eV, with a Gaussian smearing of 0.1 eV and the PBE PAW datasets Mg and Ir. The runs have no spin, and no moments were tried. A periodic cell conducts perfectly by itself, so each one's conductivity, as a mean over directions, was summed with an added scattering rate η of 0.1 to 0.5 eV (a Lorentzian's half width), and fitted to 1/(ρ + aη) + cη. The result is the cells' mean ρ, and the extrapolation is our own. The atoms are at rest, so it leaves out phonons, as well as grain boundaries, surfaces, spin–orbit coupling and localisation beyond the cell.", "structures found by": "Three supercells of different shapes each had 208 Ir sites. In each, 6 random Ir atoms were replaced by Mg. Each cell was shaken and relaxed on the learned potential PET-MAD, and PBEsol then relaxed its atoms and its cell. The disorder is frozen in, and wasn't annealed. We didn't calculate whether the crystal would hold so much, or would hold it in this form, so a real film may instead have other defects, clusters or a second phase.", "our tests": "We compared about 680 of our results with about 3 defects for each 100 sites, in PBEsol, with the dilute limit by another method and program, which they needn't match exactly. In hosts with ample carriers, about 530 defects with no spin gave a median of 0.99 times that limit, with four fifths between 0.78 and 1.22 times, and all between 0.3 and 2.5. Another 70 weak scatterers, whose limit is under 5 µΩ·cm, gave 0.8 to 2.3 times, and 34 that were run with spin 0.2 to 1.9. In semimetals and other hosts with few carriers, 46 gave 0.1 to 3.3 times. That leaves out the cases that we call unresolved and ten whose guests lay in another place, and no larger amount was compared. The functionals share these errors, so their spread is no bound on them.", "lab check": "This method narrowly passed its lab check on crystals. r²SCAN (or PBEsol, for three with moments) was off by a factor of 1.32 on average, where our limit for passing is 1.35, against the measured residual resistivities of 21 crystals with 2 to 26% of vacancies or solutes. It gave 0.6 to 1.3 times the measured value, but 3.5 times for one nitride whose perfect crystal is unstable. It put in the right order all ten pairs that differ only in amount, and whose measured values differ by over 20%. None had interstitials or exchanged atoms, and none was of NiAl, TiN, Ru, Mo, Rh or Ir.", "doubts": ["Spin–orbit coupling, which these values lack, raised the resistivity of a lone defect of their sort by 16% in our other runs."], "results": {"r²SCAN": {"the residual resistivity, in µΩ·cm": 11.3, "the same from each cell alone, µΩ·cm": [10.2, 11.8, 12.0], "the same from η of 0.2 to 0.6 eV, µΩ·cm": 12.1, "the same for the perfect crystal, which should give zero, µΩ·cm": 0.1, "states at the Fermi level, per eV and atom": 0.84, "the perfect crystal's states there": 0.81}, "PBEsol": {"the residual resistivity, in µΩ·cm": 11.2, "the same from each cell alone, µΩ·cm": [10, 11.7, 11.8], "the same from η of 0.2 to 0.6 eV, µΩ·cm": 11.9, "the same for the perfect crystal, which should give zero, µΩ·cm": 0.1, "states at the Fermi level, per eV and atom": 0.88, "the perfect crystal's states there": 0.84}, "LDA": {"the residual resistivity, in µΩ·cm": 11.2, "the same from each cell alone, µΩ·cm": [10.0, 11.8, 11.9], "the same from η of 0.2 to 0.6 eV, µΩ·cm": 11.9, "the same for the perfect crystal, which should give zero, µΩ·cm": 0.1, "states at the Fermi level, per eV and atom": 0.88, "the perfect crystal's states there": 0.84}}, "the methods' range, as % of their mean": 1, "the resistivity over the number of defects for each 100 of all the sites, µΩ·cm": {"r²SCAN": 3.9, "PBEsol": 3.9, "LDA": 3.9}, "each element's rough share of the states at the Fermi level within the atoms' spheres, in r²SCAN, %": {"Ir": 100, "Mg": 0}, "the relaxed cells, in PBEsol": {"density, g/cm³": 22.0, "the perfect crystal's density, g/cm³": 22.6, "swelling over the perfect crystal with as many sites, % by volume (unsure by 0.5 points or more)": 0.1, "the largest principal strain of any cell against the perfect crystal, at equal volumes, % (unsure by up to 2 points)": 0.1, "rms move of the atoms from their sites, Å": 0.02, "shortest and typical distance from an atom of the first element to the nearest of the second, Å": {"Mg–Mg": [2.74, 4.49], "Mg–Ir": [2.68, 2.7], "Ir–Ir": [2.65, 2.69]}}, "the first cell": {"vectors, Å": [[3.841, -9.591, 9.593], [3.837, -7.674, -11.511], [13.428, 5.751, 0.003]], "atoms, Å": [["Mg", 15.35, -0.01, -3.84], ["Mg", 11.52, -7.68, 7.68], ["Mg", 3.85, -1.92, -1.92], ["Mg", 11.5, 1.92, 1.91], ["Mg", 3.84, 0.03, 0.01], ["Mg", 3.84, -1.94, 1.92], ["Ir", 17.28, -3.84, -9.58], ["Ir", 17.28, -5.77, -7.66], ["Ir", 17.27, -7.68, -5.76], ["Ir", 15.35, -11.52, -3.84], ["Ir", 17.27, -9.59, -3.83], ["Ir", 19.18, -7.68, -3.83], ["Ir", 15.36, -13.4, -1.91], ["Ir", 17.26, -11.52, -1.91], ["Ir", 19.18, -9.59, -1.91], ["Ir", 11.53, -5.75, -9.61], ["Ir", 13.41, -3.83, -9.59], ["Ir", 15.35, -1.94, -9.59], ["Ir", 9.6, -9.6, -7.66], ["Ir", 11.52, -7.68, -7.66], ["Ir", 13.42, -5.76, -7.66], ["Ir", 15.35, -3.84, -7.68], ["Ir", 9.59, -11.51, -5.76], ["Ir", 11.52, -9.59, -5.75], ["Ir", 13.43, -7.67, -5.76], ["Ir", 15.35, -5.76, -5.77], ["Ir", 17.26, -3.84, -5.74], ["Ir", 9.6, -13.43, -3.84], ["Ir", 11.5, -11.5, -3.83], ["Ir", 13.42, -9.6, -3.84], ["Ir", 15.35, -7.68, -3.84], ["Ir", 17.26, -5.76, -3.83], ["Ir", 9.58, -15.32, -1.92], ["Ir", 11.52, -13.45, -1.92], ["Ir", 13.43, -11.52, -1.92], ["Ir", 15.35, -9.59, -1.92], ["Ir", 17.26, -7.68, -1.91], ["Ir", 15.34, -11.49, 0.01], ["Ir", 17.27, -9.59, 0.01], ["Ir", 19.19, -7.68, 0.01], ["Ir", 5.73, -7.67, -9.59], ["Ir", 7.66, -5.76, -9.56], ["Ir", 9.6, -3.84, -9.59], ["Ir", 5.74, -9.59, -7.66], ["Ir", 7.68, -7.67, -7.68], ["Ir", 9.6, -5.76, -7.68], ["Ir", 11.51, -3.84, -7.67], ["Ir", 13.43, -1.92, -7.67], ["Ir", 15.34, 0.0, -7.65], ["Ir", 5.76, -11.51, -5.75], ["Ir", 7.68, -9.59, -5.77], ["Ir", 9.59, -7.67, -5.75], ["Ir", 11.5, -5.76, -5.75], ["Ir", 13.43, -3.84, -5.76], ["Ir", 15.35, -1.92, -5.75], ["Ir", 7.66, -11.5, -3.85], ["Ir", 9.6, -9.6, -3.84], ["Ir", 11.51, -7.68, -3.83], ["Ir", 13.43, -5.76, -3.84], ["Ir", 15.35, -3.82, -3.84], ["Ir", 7.67, -13.41, -1.92], ["Ir", 9.59, -11.51, -1.92], ["Ir", 11.51, -9.59, -1.91], ["Ir", 13.43, -7.67, -1.92], ["Ir", 15.35, -5.76, -1.92], ["Ir", 17.27, -3.84, -1.91], ["Ir", 7.67, -15.34, 0.0], ["Ir", 9.6, -13.43, 0.0], ["Ir", 11.51, -11.51, 0.0], ["Ir", 13.44, -9.6, 0.01], ["Ir", 15.35, -7.67, 0.0], ["Ir", 17.27, -5.76, 0.0], ["Ir", 13.43, -11.51, 1.93], ["Ir", 15.34, -9.6, 1.91], ["Ir", 17.26, -7.68, 1.93], ["Ir", 3.83, -7.67, -7.66], ["Ir", 5.77, -5.76, -7.69], ["Ir", 7.68, -3.83, -7.66], ["Ir", 5.75, -7.68, -5.76], ["Ir", 7.67, -5.75, -5.75], ["Ir", 9.6, -3.84, -5.76], ["Ir", 11.52, -1.92, -5.75], ["Ir", 13.42, 0.0, -5.76], ["Ir", 5.76, -9.6, -3.84], ["Ir", 7.68, -7.68, -3.84], ["Ir", 9.61, -5.75, -3.84], ["Ir", 11.5, -3.84, -3.83], ["Ir", 13.43, -1.93, -3.84], ["Ir", 5.76, -11.52, -1.92], ["Ir", 7.68, -9.59, -1.92], ["Ir", 9.59, -7.67, -1.92], ["Ir", 11.51, -5.76, -1.92], ["Ir", 13.43, -3.84, -1.92], ["Ir", 15.34, -1.93, -1.9], ["Ir", 7.68, -11.51, 0.0], ["Ir", 9.6, -9.59, 0.0], ["Ir", 11.51, -7.68, 0.0], ["Ir", 13.43, -5.76, 0.0], ["Ir", 15.35, -3.85, 0.01], ["Ir", 7.68, -13.43, 1.92], ["Ir", 9.59, -11.51, 1.92], ["Ir", 11.51, -9.59, 1.92], ["Ir", 13.43, -7.67, 1.92], ["Ir", 15.36, -5.75, 1.92], ["Ir", 17.26, -3.83, 1.92], ["Ir", 13.43, -9.59, 3.85], ["Ir", 15.36, -7.68, 3.83], ["Ir", 17.26, -5.76, 3.83], ["Ir", 3.85, -5.76, -5.77], ["Ir", 5.75, -3.84, -5.75], ["Ir", 7.68, -1.93, -5.78], ["Ir", 3.85, -7.67, -3.82], ["Ir", 5.74, -5.75, -3.84], ["Ir", 7.67, -3.85, -3.84], ["Ir", 9.59, -1.92, -3.83], ["Ir", 11.52, -0.01, -3.83], ["Ir", 13.41, 1.92, -3.84], ["Ir", 5.76, -7.68, -1.92], ["Ir", 7.68, -5.77, -1.92], ["Ir", 9.59, -3.84, -1.92], ["Ir", 11.53, -1.94, -1.93], ["Ir", 13.41, -0.01, -1.91], ["Ir", 5.76, -9.6, 0.0], ["Ir", 7.68, -7.68, 0.0], ["Ir", 9.6, -5.75, 0.0], ["Ir", 11.51, -3.84, 0.0], ["Ir", 13.43, -1.93, 0.0], ["Ir", 15.34, 0.0, -0.01], ["Ir", 5.76, -11.5, 1.91], ["Ir", 7.68, -9.59, 1.92], ["Ir", 9.59, -7.67, 1.92], ["Ir", 11.52, -5.76, 1.92], ["Ir", 13.43, -3.84, 1.92], ["Ir", 15.35, -1.93, 1.92], ["Ir", 7.68, -11.51, 3.86], ["Ir", 9.6, -9.59, 3.84], ["Ir", 11.52, -7.67, 3.85], ["Ir", 13.43, -5.76, 3.84], ["Ir", 15.35, -3.84, 3.84], ["Ir", 13.45, -7.67, 5.75], ["Ir", 15.35, -5.74, 5.77], ["Ir", 17.27, -3.84, 5.74], ["Ir", 5.76, -13.41, 3.83], ["Ir", 3.84, -3.84, -3.84], ["Ir", 5.78, -1.92, -3.85], ["Ir", 7.67, -0.02, -3.86], ["Ir", 3.85, -5.74, -1.92], ["Ir", 5.77, -3.85, -1.91], ["Ir", 7.67, -1.9, -1.92], ["Ir", 9.61, -0.02, -1.92], ["Ir", 11.49, 1.92, -1.91], ["Ir", 13.43, 3.83, -1.92], ["Ir", 3.84, -7.67, 0.0], ["Ir", 5.77, -5.75, 0.01], ["Ir", 7.69, -3.85, 0.0], ["Ir", 9.59, -1.92, 0.0], ["Ir", 11.5, -0.01, 0.0], ["Ir", 13.42, 1.9, -0.01], ["Ir", 5.76, -7.68, 1.92], ["Ir", 7.68, -5.77, 1.92], ["Ir", 9.6, -3.84, 1.92], ["Ir", 11.52, -1.91, 1.93], ["Ir", 13.43, -0.02, 1.92], ["Ir", 5.76, -9.59, 3.84], ["Ir", 7.67, -7.67, 3.83], ["Ir", 9.6, -5.75, 3.84], ["Ir", 11.51, -3.83, 3.83], ["Ir", 13.43, -1.92, 3.84], ["Ir", 15.35, -0.01, 3.84], ["Ir", 5.75, -11.53, 5.74], ["Ir", 7.68, -9.58, 5.76], ["Ir", 9.58, -7.67, 5.75], ["Ir", 11.51, -5.75, 5.75], ["Ir", 13.44, -3.85, 5.76], ["Ir", 15.34, -1.92, 5.76], ["Ir", 13.44, -5.74, 7.68], ["Ir", 15.36, -3.81, 7.67], ["Ir", 1.91, -3.84, -1.91], ["Ir", 5.78, 0.0, -1.93], ["Ir", 3.84, -3.86, 0.0], ["Ir", 5.83, -1.93, 0.01], ["Ir", 7.66, -0.01, 0.02], ["Ir", 9.59, 1.92, 0.0], ["Ir", 11.52, 3.86, -0.02], ["Ir", 3.84, -5.74, 1.92], ["Ir", 5.77, -3.84, 1.92], ["Ir", 7.66, -1.94, 1.94], ["Ir", 9.59, -0.02, 1.92], ["Ir", 3.84, -7.66, 3.83], ["Ir", 5.75, -5.75, 3.84], ["Ir", 7.68, -3.85, 3.85], ["Ir", 9.59, -1.92, 3.84], ["Ir", 11.51, -0.01, 3.85], ["Ir", 5.76, -7.68, 5.76], ["Ir", 7.67, -5.75, 5.75], ["Ir", 9.6, -3.84, 5.76], ["Ir", 11.51, -1.93, 5.77], ["Ir", 5.72, -9.58, 7.66], ["Ir", 7.7, -7.68, 7.66], ["Ir", 9.58, -5.75, 7.67], ["Ir", 1.86, -1.92, 0.0], ["Ir", 5.76, 1.94, 0.02], ["Ir", 1.89, -3.85, 1.91], ["Ir", 5.8, 0.01, 1.93], ["Ir", 3.83, -3.85, 3.85], ["Ir", 3.84, -5.77, 5.77], ["Ir", 3.83, -7.66, 7.67], ["Ir", 3.85, -7.67, -11.51]]}, "run_times": ["relaxations with the learned potential PET-MAD, and not DFT, 4 runs (208 atoms): 27 to 32 s each on 4 vCPUs (AMD EPYC).", "PBEsol relaxation, in VASP, 4 runs (208 atoms): 1,564 to 3,012 s each on 32 vCPUs (AMD EPYC, Intel Xeon).", "r²SCAN single point with optical matrix elements, in VASP, 6 runs (208 atoms): 3,081 to 9,264 s each on 32 vCPUs (AMD EPYC, Intel Xeon).", "PBEsol single point with optical matrix elements, in VASP, 6 runs (208 atoms): 2,370 to 7,252 s each on 32 vCPUs (AMD EPYC, Intel Xeon).", "LDA single point with optical matrix elements, in VASP, 6 runs (208 atoms): 1,721 to 5,664 s each on 32 vCPUs (AMD EPYC, Intel Xeon)."]}